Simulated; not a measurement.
{"formula": "MoMnCo", "space_group": "Imma", "property": "optical response and colour of a metal", "method": {"name": "r²SCAN", "program": "dft", "known_error": "In our tests on 21 metals, its reflectance near 633 nm missed the measured one by 4 percentage points in the median, but by 19 to 28 in copper, TiN and AuAl₂, and in an earlier test by 38 in VN."}, "notes": ["The spectrum is that of independent particles, without local fields or spin–orbit coupling. The free electrons' damping isn't calculated, but taken as 0.1 eV. The transitions between bands are smeared by 0.1 eV, and their lifetimes, which would smooth peaks and dips, are left out.", "A reflectance is a flat surface's at normal incidence, and the colour is that of its mirror reflection in daylight. They and ε are means over polarisations. The film is free-standing and has that mean ε, and the sunlight is AM1.5G. The sphere is far smaller than the wavelength, and a value for a range is a mean over photon energy. The dip is the lowest clear local minimum from 390 to 750 nm, and its place is only rough.", "These are the figures of the magnetic order that is given, and can change much with that order. The plasma energy and colour can be far off if the moments are false.", "The lowest plasmon is taken as the first energy at which ε₁ rises through zero with an ε₂ under 2, or under 5 if that zero is sharp. The strongest peak of energy loss can lie far higher. Over 8 eV ε₁ often grazes zero, so the plasmon can be many eV wide, and another zero could have counted. Its energy hasn't been tested against measurement.", "The remaining notes are on the crystal's structure and ground state.", "r²SCAN puts the magnetic metals Cr, Fe and Co too low in energy beside many of their compounds, so one that has been made can seem unstable, most of all where that element is among its competing phases.", "r²SCAN can give a metal moments that are too large, or that the real one lacks, and can choose the wrong order."], "values": {"unscreened_plasma_energy_of_free_electrons_eV": 3.47, "least_unscreened_plasma_energy_over_polarisations_eV": 3.37, "polarisation_of_plasmon_and_onset": "none, as they are those of the mean ε", "lowest_plasmon_eV": 9.99, "interband_onset_eV": null, "reflectance_percent": {"450 nm": 62, "550 nm": 62, "633 nm": 60, "650 nm": 61}, "permittivity_at_633_nm": {"ε1": 4.1, "ε2": 33}, "dip_in_reflectance": {"wavelength_nm": 620, "reflectance_percent": 60}, "interband_ε2": {"0.5 eV": 78, "0.75 eV": 61, "1 eV": 57, "1.25 eV": 53, "1.5 eV": 47, "2 eV": 33, "3 eV": 28, "5 eV": 11}, "colour_CIELAB": {"L*": 83, "a*": -2, "b*": 0, "C*": 2}, "sunlight_absorbed_by_an_opaque_piece_percent": 36, "daylight_through_a_10_nm_film_percent": 11, "width_of_hyperbolic_range_eV": 0.0, "absorption_of_a_small_sphere_in_water_um2_per_um3": {"400 to 700 nm": 8.1, "700 to 1350 nm": 2.8}, "mean_interband_ε2_from_800_to_2500_nm": 58}, "structure": {"cell": {"a": 4.69, "b": 4.795, "c": 6.69}, "sites": [["Mo", "4e", 0, 0.25, 0.6283], ["Mn", "4c", 0.25, 0.25, 0.25], ["Co", "4a", 0, 0, 0]], "relaxed_in": "r²SCAN", "starting_structure": "a calculated one from the Alexandria database"}, "ground_state": {"method": "r²SCAN", "program": "dft", "energy_above_hull_meV_per_atom": 199, "magnetic_order": "antiferromagnetic"}, "notes_on_the_results": {"notes": ["The free electrons' plasma energy is 3.47 eV (3.4 along a, 3.6 along b and 3.5 along c). The mean ε₁ first rises through zero at 0.52 eV, but with an ε₂ of 85 that is too damped to count as a plasmon. The lowest zero that is sharp, or has little loss, is the plasmon at 9.99 eV.", "The mean ε₂ of the transitions between bands is already over 1 at 0.3 eV, the lowest energy that is looked at, so no onset is given. A clear window, in which it stays under 1 just above the plasmon, is looked for only where the plasmon lies under 5 eV.", "At 633 nm, depending on the polarisation, it reflects 59% along a, 61% along b and 61% along c, a contrast of 2 points.", "The absorption of a small sphere of it in water has no strong, clear peak between 0.5 and 5 eV, but rises to 38 μm² per μm³ by 5 eV. The sphere's plasmon needs ε₁ near −3.5 and a small ε₂.", "From 2.22 eV to 2.65 eV, ε₁ is negative for one polarisation and positive for another, and that is the widest of several such stretches. But to count as hyperbolic it has to be larger in size than ε₂ in both, and no such range is 0.05 eV wide. Within that stretch it comes nearest at 2.34 eV, where ε is 3.6 + 37i along a, −3.3 + 34i along b and −1.1 + 36i along c."]}, "run_times": {"this_property": ["r²SCAN single point with independent-particle optics (6 atoms, 1,152 k-points, 576-point k-mesh for the optics, 102 bands, k·p interpolation between the k-points, spin-polarised): 75 s on 16 vCPUs (AMD EPYC)."]}}